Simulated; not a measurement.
{"formula": "AgCl", "space_group": "Fm-3m", "property": "a U for most anions' p and metals' d shells, and the gap", "method": {"name": "ACBN0, starting from the crystal as relaxed in r²SCAN", "program": "Octopus 16.4; Quantum ESPRESSO 7.5", "run_in": "PBEsol+U by ACBN0", "as_run": ["Octopus calculated a U, less its J, for each shell below, from its own orbitals and occupations by ACBN0, self-consistently in PBEsol, without spin or spin–orbit coupling and with no atom moved."], "by_quantity": ["band gap: PBEsol with ACBN0's U's"], "in_general": "ACBN0 gives most anions' p shells and most metals' filled or filling d shells a U, from their Hartree–Fock energy, self-consistently in PBEsol without spin–orbit coupling. Its orbitals aren't orthogonalised, which can change gaps by 1 eV. A magnet starts from its ground state's order, and its orbitals' states aren't searched. On 67 crystals, four magnetic, our tests missed measured gaps by 0.5 eV on average, and by up to 2.4. Octopus calculates the U's and the bands, and Quantum ESPRESSO checks the gap with the same U's. Our own scripts read the gaps from them."}, "notes": ["Octopus calculated a U, less its J, for each shell below, from its own orbitals and occupations by ACBN0, self-consistently in PBEsol, without spin or spin–orbit coupling and with no atom moved.", "Hubbard U: Ag 4d 9.32 and Cl 3p 2.87 eV. No other shell gets one. A state counts towards a U by its share on that shell, so the U is smaller, often by half, where the shell's band mixes with another.", "The band edges were sought on the k-mesh, and at the ground state's own edges and nearest valleys."], "structure": {"cell": {"a": 5.545}, "sites": [["Ag", "4a", 0, 0, 0], ["Cl", "4b", 0.5, 0.5, 0.5]], "relaxed_in": "r²SCAN", "starting_structure": "a measured one from the Crystallography Open Database"}, "values": {"band_gap_by_ACBN0_in_eV": 2.45, "mean_U_of_the_most_electronegative_anion's_p_shell_by_ACBN0_in_eV": 2.9}, "notes_on_the_results": {"notes": ["Band gap: those U's give 2.45 eV (Quantum ESPRESSO, which checks it, gives 2.47 eV). It is indirect, and the least direct one is 4.16 eV. In plain PBEsol, on the same structure, the gap is 0.73 eV."]}, "run_times": {"this_calculation": ["Octopus, PBEsol ACBN0 self-consistent DFT+U ground state with a second run without U (2 atoms, 4×4×4 k-mesh, 24×24×24 real-space grid): 81 s on 16 vCPUs (AMD EPYC)."]}}